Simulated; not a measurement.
{"formula": "Mg2HfZr9", "space_group": "P4/mmm", "property": "optical response and colour of a metal", "method": {"name": "r²SCAN", "program": "dft", "known_error": "In our tests on 21 metals, its reflectance near 633 nm missed the measured one by 4 percentage points in the median, but by 19 to 28 in copper, TiN and AuAl₂, and in an earlier test by 38 in VN."}, "notes": ["The spectrum is that of independent particles, without local fields or spin–orbit coupling. The free electrons' damping isn't calculated, but taken as 0.1 eV. The transitions between bands are smeared by 0.1 eV, and their lifetimes, which would smooth peaks and dips, are left out.", "A reflectance is a flat surface's at normal incidence, and the colour is that of its mirror reflection in daylight. They and ε are means over polarisations. The film is free-standing and has that mean ε, and the sunlight is AM1.5G. The sphere is far smaller than the wavelength, and a value for a range is a mean over photon energy.", "The lowest plasmon is taken as the first energy at which ε₁ rises through zero with an ε₂ under 2, or under 5 if that zero is sharp. The strongest peak of energy loss can lie far higher. Over 8 eV ε₁ often grazes zero, so the plasmon can be many eV wide, and another zero could have counted. Its energy hasn't been tested against measurement."], "structure": {"cell": {"a": 4.508, "c": 13.435}, "sites": [["Mg", "2g", 0, 0, 0.3343], ["Hf", "1a", 0, 0, 0], ["Zr", "1c", 0.5, 0.5, 0], ["Zr", "2e", 0, 0.5, 0.5], ["Zr", "2h", 0.5, 0.5, 0.3378], ["Zr", "4i", 0, 0.5, 0.1655]], "relaxed_in": "r²SCAN", "starting_structure": "a calculated one from the Alexandria database"}, "values": {"unscreened_plasma_energy_of_free_electrons_eV": 2.73, "least_unscreened_plasma_energy_over_polarisations_eV": 2.19, "polarisation_of_plasmon_and_onset": "across c", "lowest_plasmon_eV": 15.93, "interband_onset_eV": null, "reflectance_percent": {"450 nm": 54, "550 nm": 56, "633 nm": 61, "650 nm": 61}, "permittivity_at_633_nm": {"ε1": -6.0, "ε2": 21}, "interband_ε2": {"0.5 eV": 90, "0.75 eV": 76, "1 eV": 54, "1.25 eV": 44, "1.5 eV": 30, "2 eV": 21, "3 eV": 15, "5 eV": 6.1}, "plasmonic_quality_−ε1/ε2_at_633_nm": 0.29, "colour_CIELAB": {"L*": 80, "a*": 2, "b*": 2, "C*": 3}, "sunlight_absorbed_by_an_opaque_piece_percent": 36, "daylight_through_a_10_nm_film_percent": 23, "width_of_hyperbolic_range_eV": 0.0, "absorption_of_a_small_sphere_in_water_um2_per_um3": {"400 to 700 nm": 15, "700 to 1350 nm": 4.0}, "mean_interband_ε2_from_800_to_2500_nm": 58}, "ground_state": {"method": "r²SCAN", "program": "dft", "energy_above_hull_meV_per_atom": 58, "magnetic_order": "none"}, "notes_on_the_results": {"notes": ["The free electrons' plasma energy is 2.73 eV (3.0 across c and 2.2 along c). The plasmon is given for light polarised across c, where the crystal conducts best. That polarisation's ε₁ first rises through zero at 0.46 eV, but with an ε₂ of 97 that is too damped to count as a plasmon. The lowest zero that is sharp, or has little loss, is the plasmon at 15.93 eV.", "For light polarised across c, the ε₂ of the transitions between bands is already over 1 at 0.3 eV, the lowest energy that is looked at, so no onset is given. A clear window, in which it stays under 1 just above the plasmon, is looked for only where the plasmon lies under 5 eV.", "The absorption of a small sphere of it in water has no strong, clear peak between 0.5 and 5 eV, but rises to 88 μm² per μm³ by 5 eV. The sphere's plasmon needs ε₁ near −3.5 and a small ε₂.", "From 0.3 eV, the lowest energy that is looked at, to 0.45 eV, ε₁ is negative for one polarisation and positive for another. But to count as hyperbolic it has to be larger in size than ε₂ in both, and no such range is 0.05 eV wide. Within that stretch it comes nearest at 0.39 eV, where ε is −11 + 108i across c and 9.1 + 124i along c."]}, "run_times": {"this_property": ["r²SCAN single point with independent-particle optics (12 atoms, 256 k-points, 128-point k-mesh for the optics, 207 bands, k·p interpolation between the k-points): 2.2 min on 4 vCPUs (AMD EPYC)."]}}